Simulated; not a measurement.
{"formula": "Y4MgGe4", "space_group": "Pnma", "property": "relaxed structure and formation energy", "method": {"name": "r²SCAN", "program": "dft", "known_error": "On alloys and other crystals with few anions or none in our tests, it missed measured formation enthalpies by 0.05 eV per atom and volumes by 1.5% on average. Its competing phases and elements may have used any of our builds. Put on one zero, their energies agreed within 0.13 meV per atom in nine of ten, but about one magnetic run in fifty ended in another state."}, "notes": ["A learned potential took the relaxation's first steps, and DFT finished it. No distortion of lower symmetry was looked for, except any that an order of spins or orbitals brings, so the crystal may be unstable against one.", "The hull is built from a list of measured and predicted phases of these elements, in the same method. Most of those were relaxed by a learned potential and then loosely by DFT, which in a few left the potential's cell as it was.", "In our tests the cohesive energies of 22 transition metals missed by 0.4 eV per atom on average, and a compound carries its elements' errors in proportion.", "The states at the Fermi level are averaged over about 0.1 eV.", "A label such as Y1 counts that element's sites, in the structure's order.", "The formation energy is relative to hcp Y (ferromagnetic in r²SCAN, unlike the real metal; the moments lower that metal by about 40 meV per Y atom), hcp Mg and diamond Ge.", "Our list of phases has no other structure of this formula, so none was compared."], "structure": {"cell": {"a": 7.182, "b": 14.669, "c": 7.758}, "sites": [["Y", "8d", 0.0118, 0.0945, 0.1824], ["Y", "8d", 0.1696, 0.1269, 0.6786], ["Mg", "4c", 0.3376, 0.25, 0.0239], ["Ge", "4c", 0.2138, 0.25, 0.3633], ["Ge", "4c", 0.4766, 0.25, 0.5863], ["Ge", "8d", 0.1696, 0.5357, 0.4666]], "relaxed_in": "r²SCAN", "before_relaxation": {"source": "a guess, made by putting other elements into another crystal's structure, and relaxing or resizing it with learned potentials", "space_group": "Pnma", "cell": {"a": 7.211, "b": 14.67, "c": 7.746}, "sites": [["Y", "8d", 0.0163, 0.0968, 0.182], ["Y", "8d", 0.1742, 0.1261, 0.6778], ["Mg", "4c", 0.3418, 0.25, 0.0208], ["Ge", "4c", 0.2174, 0.25, 0.3645], ["Ge", "4c", 0.4806, 0.25, 0.5913], ["Ge", "8d", 0.164, 0.5368, 0.4672]]}}, "values": {"formation_energy_eV_per_atom": -0.92, "energy_above_hull_meV_per_atom": 3, "cohesive_energy_eV_per_atom": 4.67, "band_gap_eV": 0.0, "states_at_fermi_level_per_eV_per_atom": 0.47, "unenhanced_sommerfeld_coefficient_mJ_per_K2_per_mol_of_atoms": 1.1, "density_g_per_cm3": 5.45, "volume_Å3_per_atom": 22.7, "magnetic_order": "none", "dimensions_of_bonding": 3, "is_polar": false, "nearest_neighbours_Å": {"Ge–Ge": 2.56, "Mg–Ge": 2.73, "Y–Ge": 2.85}, "neighbours": {"Y1": "7 Ge at 2.96 to 3.32 Å, 2 Mg at 3.46 and 3.49 Å and 4 Y (1 at 3.66, 2 at 3.74 and 1 at 3.76 Å)", "Y2": "6 Ge at 2.85 to 3.06 Å, 2 Mg at 3.38 and 3.45 Å and 5 Y (1 at 3.61, 1 at 3.66 and 3 at 3.76 Å)", "Mg": "5 Ge at 2.73 to 3.18 Å and 8 Y at 3.38 to 3.49 Å [1 more Ge at 3.54 Å]", "Ge1": "1 Ge at 2.56 Å, 2 Mg at 2.78 and 2.84 Å and 6 Y (2 at 3.05, 2 at 3.06 and 2 at 3.15 Å)", "Ge2": "1 Ge at 2.56 Å, 1 Mg at 2.73 Å and 6 Y (2 at 2.92, 2 at 2.94 and 2 at 3.10 Å)", "Ge3": "1 Ge at 2.70 Å, 7 Y at 2.85 to 3.32 Å and 1 Mg at 3.18 Å"}, "lowest_mixture_of_other_formulas": [{"formula": "Y2MgGe2", "space_group": "P4/mbm", "share_of_atoms": 0.556, "formation_energy_eV_per_atom": -0.88, "structure_is_from": "the Materials Project"}, {"formula": "YGe", "space_group": "Cmcm", "share_of_atoms": 0.444, "formation_energy_eV_per_atom": -0.977, "structure_is_from": "the Materials Project"}], "energy_above_that_mixture_meV_per_atom": 3}, "notes_on_the_results": {"notes": ["The relaxed crystal is itself among the listed phases, one built by analogy with a form of Tb₄MgGe₄.", "No lower state came from starting with parallel or opposed spins."]}, "run_times": {"relaxation_and_ground_state": ["The learned potential PET-MAD, first guess at the structure, which DFT may not use (36 atoms): 7 s on 4 vCPUs (AMD EPYC).", "r²SCAN single point, 13 runs: from 7 s (36 atoms, 48 k-points, light settings) to 1.7 min (36 atoms, 48 k-points, spin-polarised, light settings) on 16 vCPUs, summing to 9.9 min.", "r²SCAN relaxation (36 atoms, 48 k-points, 7 steps): 58 s on 16 vCPUs (Intel Xeon).", "r²SCAN single point with band energies (36 atoms, 64 k-points, bands at 86 k-points): 32 s on 16 vCPUs (AMD EPYC).", "Together these used 3.0 vCPU-hours."]}}